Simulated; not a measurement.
{"formula": "La3TaO7", "space_group": "Cmcm", "property": "lattice thermal conductivity", "of": {"temperature_K": 300}, "method": {"name": "harmonic phonons by finite displacements in r²SCAN", "program": "Our DFT code for the forces and phonopy 4.13 for the interpolation, with our own scripts for the force constants and sums", "known_error": "In our tests of r²SCAN, 11 of 136 crystals with a measured structure had an imaginary mode, and in 7 crystals whose lowest mode was at 20i to 73i cm⁻¹, VASP's lay within 9 cm⁻¹ of it."}, "notes": ["Wavevectors q are in the reciprocal axes of the conventional cell.", "The values leave out spin–orbit coupling.", "The remaining notes are on the crystal's structure and ground state.", "In a wide-gap oxide of Ti, V, Nb, Ta, Mo or W, the gap in r²SCAN is typically 0 to 15% below the measured edge of absorption, by our tests."], "caution": "Some of these results are doubtful; see the notes after them.", "values": {"conductivity_W_per_m_K": null}, "structure": {"cell": {"a": 11.198, "b": 7.58, "c": 7.778}, "sites": [["La", "4a", 0, 0, 0], ["La", "8g", 0.2269, 0.2982, 0.25], ["Ta", "4b", 0, 0.5, 0], ["O", "4c", 0, 0.4375, 0.25], ["O", "8g", 0.1301, 0.0246, 0.25], ["O", "16h", 0.1242, 0.315, 0.533]], "relaxed_in": "r²SCAN", "starting_structure": "a calculated one from the Materials Project"}, "ground_state": {"method": "r²SCAN", "program": "our DFT code", "energy_above_hull_meV_per_atom": 0, "magnetic_order": "none"}, "notes_on_the_results": {"notes": ["No conductivity was calculated, since the Boltzmann equation needs every phonon to be real.", "There are imaginary modes at 4 of the 6 wavevectors that were calculated. The lowest calculated mode is 42i cm⁻¹ at the zone-boundary point q = (1, 0, 0). It has 82% of its kinetic energy on La and 17% on O, and moves the atoms mostly along b. La moves furthest. So the crystal would distort at 0 K, unless zero-point motion prevents it. Heat can make such a structure stable, which harmonic phonons can't show.", "The remaining notes are on the crystal's structure and ground state.", "Learned potentials relaxed some other structures of this formula and put them higher, and DFT didn't calculate them, so one may still be lower."]}, "run_times": {"this_property": ["Our DFT code, r²SCAN single point (22 atoms, 48 k-points): 30 s on 4 vCPUs (Intel Xeon).", "Our DFT code, r²SCAN single point, 90 runs: from 15 s (22 atoms, 48 k-points) to 83 s (44 atoms, 24 k-points) on 16 vCPUs, summing to 65 min.", "Our DFT code, r²SCAN DFPT permittivity and Born charges with their ground state (22 atoms, 36 k-points, 192-point k-mesh for the field's response in a reduced basis): 6.3 min on 16 vCPUs (Intel Xeon).", "phonopy, phonon spectrum and thermal properties from given force constants (22 atoms): 5 s on 4 vCPUs (AMD EPYC).", "phonopy, phonon density of states from given force constants (22 atoms): 3 s on 4 vCPUs (AMD EPYC).", "Together these used 19 vCPU-hours."]}}